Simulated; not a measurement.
{"formula": "CsCeMnO3", "space_group": "Cmcm", "property": "electric field gradients and quadrupole couplings", "method": {"name": "r²SCAN+U (U = 1 eV on Ce and 1.7 eV on Mn)", "program": "dft", "known_error": "In our tests on 74 crystals, none a known magnet or with a U, 83 quadrupole couplings lay typically 10% from the measured ones, but small ones can be far off, and in four salts with nearly degenerate d orbitals Fe's Mössbauer splittings were mostly 1.6 to 3 times too large."}, "notes": ["The gradients are for atoms at rest. Vzz is the tensor's principal value of largest size. A coupling is the size of eQVzz/h, for the isotope's tabulated quadrupole moment Q (Stone, IAEA, INDC(NDS)-0833, 2021). A site's number counts its element's sites in the structure's order.", "Spin–orbit coupling is left out, which can move the gradients at and beside Ce. In our tests it moved some heavy elements' by next to nothing, and Bi's in Bi₂Se₃ by over half.", "The gradients are those of the magnetic state, whose order, uneven filling of the orbitals or slight distortion can give a site a gradient or an asymmetry that the structure's symmetry forbids. Where it makes a site's atoms differ, the largest is given. An NQR line leaves out the hyperfine field of that order, which would split it.", "The remaining notes are on the crystal's structure and ground state.", "In our tests on oxides, the gap in r²SCAN with a U missed measured ones by 0.5 eV on average, and was about as often too wide as too narrow.", "r²SCAN+U can choose the wrong magnetic order, or give one to a crystal that really has none."], "caution": "The crystal's structure or ground state is in some doubt; see the notes after the results.", "structure": {"cell": {"a": 3.739, "b": 13.308, "c": 9.816}, "sites": [["Cs", "4c", 0, 0.2718, 0.25], ["Ce", "4a", 0, 0, 0], ["Mn", "4c", 0, 0.5462, 0.25], ["O", "4c", 0, 0.969, 0.25], ["O", "8f", 0, 0.397, 0.5637]], "relaxed_in": "r²SCAN+U (U = 1 eV on Ce and 1.7 eV on Mn)", "starting_structure": "a calculated one from the Open Quantum Materials Database"}, "values": {"sites": {"Cs": {"Vzz_1e21_V_per_m2": 7.56, "asymmetry": 0.17, "isotope": "133Cs", "quadrupole_coupling_size_MHz": 0.627, "highest_NQR_line_MHz": 0.134}, "Ce": {"Vzz_1e21_V_per_m2": null}, "Mn": {"Vzz_1e21_V_per_m2": -8.7, "asymmetry": 0.74, "Vzz_axis": "along c", "isotope": "55Mn", "quadrupole_coupling_size_MHz": 69.4, "highest_NQR_line_MHz": 19.2}, "O1": {"Vzz_1e21_V_per_m2": 3.54, "asymmetry": 0.73, "isotope": "17O", "quadrupole_coupling_size_MHz": 2.19, "highest_NQR_line_MHz": 0.605}, "O2": {"Vzz_1e21_V_per_m2": 3.46, "asymmetry": 0.33, "isotope": "17O", "quadrupole_coupling_size_MHz": 2.14, "highest_NQR_line_MHz": 0.63}}}, "ground_state": {"method": "r²SCAN+U", "program": "dft", "energy_above_hull_meV_per_atom": 66, "magnetic_order": "antiferromagnetic"}, "notes_on_the_results": {"notes": ["In 10²¹ V/m², Vzz comes out as +19.7 (asymmetry 0.63) at Ce. That isn't given as a value, since the f shell may be partly filled, and this calculation can't be relied on for which of its orbitals are filled.", "By Löwdin's projections, Mn's d orbitals hold 5.28 electrons, and dxy + dx²−y² − (dxz + dyz)/2 − dz² is −0.04, with z along the axis of Vzz. These counts move charge from anions to cations, so they compare only between sites with like neighbours, and to about 0.03 electron. A positive imbalance makes Vzz more positive, but uneven p orbitals, which aren't counted, often outweigh it.", "The remaining notes are on the crystal's structure and ground state.", "The electrons with a U may settle in several states, and this is the lowest that a search found in this cell."]}, "run_times": {"this_property": ["r²SCAN+U single point with electric field gradients (24 atoms, 96 k-points, spin-polarised): 37 s on 16 vCPUs (AMD EPYC).", "r²SCAN+U single point (24 atoms, 96 k-points, spin-polarised): 40 s on 16 vCPUs (AMD EPYC).", "Together these used 21 vCPU-minutes."]}}